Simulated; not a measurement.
{"formula": "C10H14CuO4", "space_group": "P2_1/c", "property": "relaxed structure and formation energy", "method": {"name": "r²SCAN+rVV10", "program": "dft", "known_error": "On molecular and organic crystals with hydrogen in our tests, none with a Hubbard U, it put 14 formation energies 0.1 eV per atom below their measured enthalpies, and made volumes 5% too small, on average. Its competing phases and elements may have used any of our builds. Put on one zero, their energies agreed within 0.13 meV per atom in nine of ten, but about one magnetic run in fifty ended in another state."}, "notes": ["DFT took every step of the relaxation. No distortion of lower symmetry was looked for, except any that an order of spins or orbitals brings, so the crystal may be unstable against one.", "The hull is built from a list of measured and predicted phases of these elements, in the same method. Most of those were relaxed by a learned potential and then loosely by DFT, which in a few left the potential's cell as it was.", "In our tests the cohesive energies of 22 transition metals missed by 0.4 eV per atom on average, and a compound carries its elements' errors in proportion.", "The formation energy leaves out zero-point energy, which matters with so much hydrogen.", "The cohesive energy is relative to free atoms, and not to free molecules.", "An organic compound can lie far above the hull and still keep, since its bonds change only over high barriers.", "The groups are judged by their atoms' distances, and leave out bonds to metals.", "A label such as H1 counts that element's sites, in the structure's order.", "The formation energy is relative to fcc Cu, H₂ molecules, graphite and O₂ molecules.", "Our list of phases has no other structure of this formula, so none was compared.", "r²SCAN binds monovalent Cu in oxides too weakly against divalent Cu and the metal, by about 0.1 eV for each Cu atom in our test against measurement. So it makes Cu₂O unstable against CuO and Cu, though the real one is stable.", "Without a U, the gap in r²SCAN+rVV10 of a compound with moments on an open d shell can be several times too narrow.", "r²SCAN+rVV10 can choose the wrong magnetic order, or give one to a crystal that really has none."], "caution": "Some of these results are doubtful; see the notes after them.", "values": {"formation_energy_eV_per_atom": -0.343, "energy_above_hull_meV_per_atom": 165, "cohesive_energy_eV_per_atom": 4.66, "band_gap_eV": 1.7, "gap_is_direct": false, "least_direct_gap_eV": 1.93, "density_g_per_cm3": 1.75, "volume_Å3_per_atom": 8.58, "magnetic_order": "ferromagnetic", "kind_of_order_is_decided_in_this_method": false, "net_moment_μB_per_formula_unit": 1.0, "covalent_groups_of_non_metals_per_formula_unit": {"C5H7O2": 2}, "dimensions_of_bonding": 0, "is_polar": false, "nearest_neighbours_Å": {"H–C": 1.08, "C–O": 1.27, "Cu–O": 1.92}, "neighbours": {"Cu": "4 O at 1.92 Å [CuO₄ square, angles 86 to 94°]", "H1, H2, H3, H4, H5, H6 and H7": "1 C at 1.08 to 1.09 Å", "C1": "1 H at 1.08 Å and 2 C at 1.40 Å (C–C–C 125°)", "C2 and C3": "1 O at 1.27 Å and 2 C at 1.40 to 1.50 Å", "C4 and C5": "3 H at 1.09 Å and 1 C at 1.50 Å", "O1 and O2": "1 C at 1.27 Å and 1 Cu at 1.92 Å (C–O–Cu 125°)"}, "lowest_mixture_of_other_formulas": [{"formula": "H2O", "space_group": "R-3", "share_of_atoms": 0.414, "formation_energy_eV_per_atom": -1.067, "structure_is_from": "the Materials Project"}, {"formula": "C", "share_of_atoms": 0.293}, {"formula": "CH4", "space_group": "I-43m", "share_of_atoms": 0.259, "formation_energy_eV_per_atom": -0.258, "structure_is_from": "the Materials Project"}, {"formula": "Cu", "share_of_atoms": 0.035}], "energy_above_that_mixture_meV_per_atom": 165}, "structure": {"cell": {"a": 9.868, "b": 4.832, "c": 13.61, "beta": 129.94}, "sites": [["Cu", "2a", 0, 0, 0], ["H", "4e", 0.0548, 0.2173, 0.709], ["H", "4e", 0.2678, 0.5493, 0.8676], ["H", "4e", 0.2784, 0.781, -0.0274], ["H", "4e", 0.4028, 0.0328, 0.5335], ["H", "4e", 0.3899, 0.076, 0.8825], ["H", "4e", 0.3681, 0.2612, 0.7617], ["H", "4e", 0.4806, 0.5623, 0.3142], ["C", "4e", 0.0428, 0.0311, 0.6595], ["C", "4e", 0.1264, 0.0824, 0.4296], ["C", "4e", 0.1975, 0.5869, 0.1935], ["C", "4e", 0.2792, 0.5623, 0.9529], ["C", "4e", 0.3706, 0.0529, 0.7944], ["O", "4e", 0.1633, 0.1981, 0.9943], ["O", "4e", 0.2034, 0.6939, 0.6444]], "relaxed_in": "r²SCAN+rVV10", "before_relaxation": {"source": "a measured one from the Crystallography Open Database", "space_group": "P2_1/c", "cell": {"a": 10.314, "b": 4.688, "c": 15.012, "beta": 131.09}, "sites": [["Cu", "2a", 0, 0, 0], ["H", "4e", 0.0637, 0.1854, 0.7033], ["H", "4e", 0.2239, 0.6461, 0.8734], ["H", "4e", 0.3142, 0.7051, 0.0082], ["H", "4e", 0.3524, 0.0851, 0.4729], ["H", "4e", 0.3698, 0.1218, 0.8436], ["H", "4e", 0.3918, 0.1981, 0.7502], ["H", "4e", 0.4597, 0.6012, 0.3182], ["C", "4e", 0.0499, 0.0244, 0.6593], ["C", "4e", 0.1165, 0.0822, 0.427], ["C", "4e", 0.1983, 0.5874, 0.1863], ["C", "4e", 0.2646, 0.5581, 0.9471], ["C", "4e", 0.3697, 0.0442, 0.7829], ["O", "4e", 0.1559, 0.2036, 0.994], ["O", "4e", 0.1996, 0.6981, 0.6343]]}}, "measured": ["Measured at 190 K: a = 10.314 Å, b = 4.688 Å, c = 15.012 Å and β = 131.09° (Inorganic Chemistry, 2010; COD 4316509). The relaxed volume is 9.1% smaller. In the measured cell, the relaxed fractional coordinates put every atom but H within 0.18 Å of its measured place, and every H within 0.74 Å. A measured place of H is often rough, above all where it was found with X-rays, which hardly see H and put it too near the atom that it is bonded to."], "notes_on_the_results": {"notes": ["The lowest orders that were compared lie within 1 meV per magnetic atom of each other, so in this method the crystal would order only below about 10 K, if at all, unless other pairs of spins couple more strongly.", "Its volume ends 9% smaller and its cell's c ends 9% shorter than in the measured structure from which it began. The calculation leaves out thermal and zero-point expansion.", "The strongest bonds, judged by their lengths, form separate CuH₁₄C₁₀O₄ groups, and the shortest contact between those is H–H at 2.41 Å. Between atoms other than H it is Cu–C at 2.97 Å.", "Started from a learned potential's guess instead, DFT ends with 32 of the 58 atoms over 0.15 Å from the places that are given, by up to 0.86 Å for H, in a cell that is strained by up to 12%. That is 25 meV higher for all 58 atoms together, though on another k-mesh.", "The magnetic order is undecided, since the lowest states are too close to rank with confidence.", "The band gap runs from the top of the valence bands at a point near k = (0.5, 0.36, 0) in the majority spin to the bottom of the conduction bands at Γ in the other. The least direct gap within one spin lies at Γ. Here k is in the reciprocal axes of the conventional cell."]}, "run_times": {"relaxation_and_ground_state": ["The learned potential PET-MAD, first guess at the structure, which DFT may not use (58 atoms): 42 s on 4 vCPUs (AMD EPYC).", "r²SCAN+rVV10 single point, 27 runs: from 4 s (58 atoms, 12 k-points, light settings) to 39 s (116 atoms, 20 k-points, spin-polarised, light settings) on 16 vCPUs, summing to 5.4 min.", "r²SCAN+rVV10 relaxation, 11 runs (spin-polarised): from 10 s (58 atoms, 20 k-points, 2 steps) to 2.7 min (116 atoms, 15 k-points, 22 steps) on 16 vCPUs, summing to 8.6 min.", "r²SCAN+rVV10 single point with band energies, 2 runs (58 atoms, 80 k-points, spin-polarised): 32 s (bands at 45 k-points) and 67 s (bands at 73 k-points) on 16 vCPUs.", "Together these used 4.2 vCPU-hours."]}}